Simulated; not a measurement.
{"formula": "Mg2Ga2Al3", "space_group": "C2/m", "property": "optical response and colour of a metal", "method": {"name": "r²SCAN", "program": "dft", "known_error": "In our tests on 21 metals, its reflectance near 633 nm missed the measured one by 4 percentage points in the median, but by 19 to 28 in copper, TiN and AuAl₂, and in an earlier test by 38 in VN."}, "notes": ["The spectrum is that of independent particles, without local fields or spin–orbit coupling. The free electrons' damping isn't calculated, but taken as 0.1 eV. The transitions between bands are smeared by 0.1 eV, and their lifetimes, which would smooth peaks and dips, are left out.", "A reflectance is a flat surface's at normal incidence, and the colour is that of its mirror reflection in daylight. They and ε are means over polarisations. The film is free-standing and has that mean ε, and the sunlight is AM1.5G. The sphere is far smaller than the wavelength, and a value for a range is a mean over photon energy.", "The lowest plasmon is taken as the first energy at which ε₁ rises through zero with an ε₂ under 2, or under 5 if that zero is sharp. The strongest peak of energy loss can lie far higher. Over 8 eV ε₁ often grazes zero, so the plasmon can be many eV wide, and another zero could have counted. Its energy hasn't been tested against measurement."], "structure": {"cell": {"a": 9.494, "b": 4.025, "c": 6.678, "beta": 94.78}, "sites": [["Mg", "4i", 0.3816, 0, 0.6767], ["Ga", "4i", 0.0943, 0, 0.6424], ["Al", "2a", 0, 0, 0], ["Al", "4i", 0.3111, 0, 0.1258]], "relaxed_in": "r²SCAN", "starting_structure": "a calculated one from the Alexandria database"}, "values": {"unscreened_plasma_energy_of_free_electrons_eV": 6.6, "least_unscreened_plasma_energy_over_polarisations_eV": 5.5, "polarisation_of_plasmon_and_onset": "in the direction in which the crystal conducts best", "lowest_plasmon_eV": 14.13, "interband_onset_eV": null, "reflectance_percent": {"450 nm": 80, "550 nm": 75, "633 nm": 71, "650 nm": 70}, "permittivity_at_633_nm": {"ε1": -15, "ε2": 46}, "interband_ε2": {"0.5 eV": 44, "0.75 eV": 45, "1 eV": 45, "1.25 eV": 70, "1.5 eV": 67, "2 eV": 45, "3 eV": 15, "5 eV": 2.5}, "plasmonic_quality_−ε1/ε2_at_633_nm": 0.33, "colour_CIELAB": {"L*": 89, "a*": -1, "b*": -4, "C*": 4}, "sunlight_absorbed_by_an_opaque_piece_percent": 26, "daylight_through_a_10_nm_film_percent": 8, "width_of_hyperbolic_range_eV": 0.0, "absorption_of_a_small_sphere_in_water_um2_per_um3": {"400 to 700 nm": 5.5, "700 to 1350 nm": 2.8}, "mean_interband_ε2_from_800_to_2500_nm": 55}, "ground_state": {"method": "r²SCAN", "program": "dft", "energy_above_hull_meV_per_atom": 47, "magnetic_order": "none"}, "notes_on_the_results": {"notes": ["The free electrons' plasma energy is 6.60 eV (7.6 along b, 6.6 at 3° from a and 5.5 nearly perpendicular to the ab plane). The plasmon is given for light polarised in the direction in which the crystal conducts best. That polarisation's ε₁ first rises through zero at 1.88 eV, but with an ε₂ of 32 that is too damped to count as a plasmon. The lowest zero that is sharp, or has little loss, is the plasmon at 14.13 eV.", "Up to 8 eV, the mean ε₂ of the transitions between bands has a local peak of 73 at 1.4 eV. For light polarised in the direction in which the crystal conducts best, the ε₂ of the transitions between bands is already over 1 at 0.3 eV, the lowest energy that is looked at, so no onset is given. A clear window, in which it stays under 1 just above the plasmon, is looked for only where the plasmon lies under 5 eV.", "At 633 nm, by axis, ε is −50 + 51i at 40° from c, 1.6 + 49i at 35° from a and 2.5 + 37i along b. Depending on the polarisation, the reflectance runs from 62 to 83%, a contrast of 21 points.", "The absorption of a small sphere of it in water has no strong, clear peak between 0.5 and 5 eV, but rises to 49 μm² per μm³ by 5 eV. The sphere's plasmon needs ε₁ near −3.5 and a small ε₂.", "From 0.60 eV to 1.44 eV, ε₁ is negative for one polarisation and positive for another, and that is the widest of several such stretches. But to count as hyperbolic it has to be larger in size than ε₂ in both, and no such range is 0.05 eV wide. Within that stretch it comes nearest at 1.01 eV, where ε is −22 + 36i along b and 44 + 71i at 29° from c."]}, "run_times": {"this_property": ["r²SCAN single point with independent-particle optics (7 atoms, 540 k-points, 270-point k-mesh for the optics, 67 bands, k·p interpolation between the k-points): 76 s on 4 vCPUs (AMD EPYC)."]}}